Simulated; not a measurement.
{"formula": "Mg9Sn5", "space_group": "R-3", "property": "orbital make-up of the electronic states", "method": {"name": "r²SCAN, with Löwdin's projections of the states", "program": "our DFT code", "known_error": "In our tests on 61 crystals, our DFT code and VASP agreed within 0.05 eV on a centre and 1 point on a share nine times in ten, but another choice of orbitals often changes a share by 10 to 60% of itself, and typically moves a centre by 0.1 eV, or by 0.3 for an early metal's d and 0.7 for a metal's p."}, "notes": ["Our DFT code projects the states on free atoms' orbitals, made orthogonal by Löwdin's method, and our own script averages over energy, so counts and shares are approximate.", "A shell's centre is the mean energy of the middle 80% of its filled states, over all its element's atoms, and its marks are the means around their 10% and 90% points. Its count includes its share of the bonds, so a formally empty shell has one too.", "Energies are from the Fermi level, and states are counted down to −17 eV. A shell may have gaps between its marks, so its centre is a mean and needn't be a level. Weight in a distant band can pull a mark far out, and the centre too.", "Densities of states are of both spins, and are converged to about 5%, except beside narrow peaks and in dips. Those at the Fermi level are averaged over about 0.1 eV, so beside a steep edge they take in its tail.", "The rest of the states lies in shells that aren't named, such as most elements' outer s, or in no orbital, as between the atoms. Most metals' empty p shells aren't projected on, so their neighbours' counts and shares take in part of that weight.", "These states are calculated without spin–orbit coupling, which would split Sn 5p."], "caution": "The crystal's structure or ground state is in some doubt; see the notes after the results.", "values": {"filled_shells": {"Sn 5s": {"electrons_per_atom": 1.7, "centre_eV": -7.64, "lower_mark_eV": -9.0, "upper_mark_eV": -3.6}, "Sn 5p": {"electrons_per_atom": 4.3, "centre_eV": -2.51, "lower_mark_eV": -4.8, "upper_mark_eV": -0.8}}, "states_at_the_fermi_level_per_eV_per_atom": 0.005, "mean_states_per_eV_per_atom_in_ranges_from_the_fermi_level": {"−1.5 to 0 eV": 0.37, "−0.3 to 0 eV": 0.034, "0 to 0.3 eV": 0.017, "0 to 1.5 eV": 0.3}, "shares_at_the_fermi_level_percent": {"Sn 5p": 75, "Sn 5s": 2, "the rest": 24}, "states_at_the_fermi_level_per_eV_per_atom_of_its_element": {"Sn 5s": 0.0, "Sn 5p": 0.01}}, "structure": {"cell": {"a": 13.19, "c": 13.382}, "sites": [["Mg", "18f", 0.0729, 0.2385, 0.083], ["Mg", "18f", 0.078, 0.239, 0.4152], ["Mg", "18f", 0.0786, 0.2254, 0.7514], ["Sn", "6c", 0, 0, 0.134], ["Sn", "6c", 0, 0, 0.3646], ["Sn", "18f", 0.0005, 0.3386, 0.2499]], "relaxed_in": "r²SCAN", "starting_structure": "a calculated one from the Materials Project"}, "ground_state": {"method": "r²SCAN", "program": "our DFT code", "energy_above_hull_meV_per_atom": 42, "magnetic_order": "none"}, "notes_on_the_results": {"notes": ["Within 1.5 eV of the Fermi level the density of states, per eV and atom and averaged over about 0.1 eV, is highest (0.60) at −1.30 eV. Within 1.5 eV of the Fermi level it is lowest (0.003) at +0.05 eV.", "The remaining notes are on the crystal's structure and ground state.", "The crystal's relaxation began in space group R3 with 28 atoms in the primitive cell, and ended within 0.03 Å of the higher symmetry of space group R-3.", "The ground state's bands, in r²SCAN, touch or overlap only slightly, and that functional can close a real gap."]}, "run_times": {"this_property": ["Our DFT code, r²SCAN single point with density of states (28 atoms, 4×4×4 k-mesh, 8×8×8 k-mesh for the density of states): 69 s on 16 vCPUs (AMD EPYC)."]}}